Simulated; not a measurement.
{"formula": "KMoO(PO4)Cl", "space_group": "P4/nmm", "property": "a calculation that gave no result", "of": {"calculation": "magnetocrystalline anisotropy", "settings": {"functional": "r2SCAN", "self-consistent": false}}, "method": {"name": "magnetocrystalline anisotropy, for the crystal as relaxed in r²SCAN+U (U = 2.7 eV on Mo)", "program": "dft"}, "notes": ["The remaining notes are on the crystal's structure and ground state.", "The gap in r²SCAN+U may be too narrow, but a U on Mo or W can also open a gap in a crystal that is really a metal.", "r²SCAN+U can choose the wrong magnetic order, or give one to a crystal that really has none.", "A U can give moments to a compound with one d electron that really has none, as it does the metal SrVO₃, and VO₂, whose ions really pair."], "structure": {"origin_choice": 2, "cell": {"a": 6.464, "c": 7.342}, "sites": [["K", "2a", 0.75, 0.25, 0], ["Mo", "2c", 0.25, 0.25, 0.4073], ["P", "2b", 0.75, 0.25, 0.5], ["O", "2c", 0.25, 0.25, 0.6332], ["O", "8i", 0.25, 0.5625, 0.3716], ["Cl", "2c", 0.25, 0.25, 0.0518]], "relaxed_in": "r²SCAN+U (U = 2.7 eV on Mo)", "starting_structure": "a calculated one from the Materials Project"}, "ground_state": {"method": "r²SCAN+U", "program": "dft", "energy_above_hull_meV_per_atom": 0, "magnetic_order": "antiferromagnetic"}, "notes_on_the_results": {"notes": ["The anisotropy is not settled, since the spins' response to spin–orbit coupling could not be solved in second variation. Self-consistent runs, which don't need that response, weren't made."]}, "run_times": {"this_calculation": ["r²SCAN single point with force-theorem magnetic anisotropy, stopped by an error (36 atoms, 16 k-points, spin-polarised): 48 s on 16 vCPUs (AMD EPYC).", "r²SCAN single point (36 atoms, 16 k-points, spin-polarised): 42 s on 4 vCPUs (AMD EPYC).", "pymatgen, Ewald sums of magnetic dipoles: 1 s on 4 vCPUs (AMD EPYC).", "Together these used 16 vCPU-minutes."]}}